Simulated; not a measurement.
{"fragment": "Rh(CH2CHCHCH2)Cp", "formula": "RhC9H11", "covered_by": "(Cp)*, 3 in the cell, or 1.9 a nm²", "abbreviations": {"Cp": "cyclopentadienyl, C5H5"}, "face": "Rh(111)", "about": "Part of a network of reactions for the thermal atomic layer deposition of Rh on itself. The slab was cut from the crystal at rev-vdW-DF2's lattice (a = 3.811 Å), and is 6.6 Å thick, with its lowest 50% of atoms held. In rev-vdW-DF2's tests of this slab with Cl, CO and an adatom, a finer k-mesh than the energies' moved an energy of adsorption by up to 0.01 eV (0.6%), a wider cell (where the site was the same) by 0.04 eV (2.1%), and more held layers by 0.06 eV (3.0%), where the percentages are of those energies' mean size. The clean slab has no moment in rev-vdW-DF2, but r²SCAN+rVV10 has a magnetic state that is 3 meV an atom lower, which isn't used.", "method": "Plane-wave PAW DFT in our DFT code. rev-vdW-DF2 made the structures and vibrations, from starts that learned potentials proposed, and r²SCAN+rVV10, optB88-vdW and RPBE are single points on those structures. optB88-vdW is close kin to rev-vdW-DF2, so their agreement shows little. RPBE has no dispersion, so it binds large fragments too weakly, to the slab and to each other. A star marks what is adsorbed. Energies are electronic, with no zero-point energy unless they say so. PET-MAD ran with D3 dispersion. The slab is Rh100, with its lowest 50 atoms held, in a cell of 1.57 nm² by 27.5 Å, with a dipole correction. Its k-mesh is 2×2 shifted for structures and 3×3 for energies, which are extrapolated from a Gaussian smearing of 0.2 eV. Each energy had a search for lower electronic states. rev-vdW-DF2's also tested for a magnet, and the other methods have spin only where it found one. In a bond or a structure the slab's atoms are marked (s) and the layer's (l), and z is from the slab's highest atom under the layer alone. Atoms count as bonded within 1.22 times the sum of their covalent radii plus 0.1 Å, and hollows of different stacking aren't told apart. Wavenumbers are with the slab held still, so by the reduced mass the stretch of a bond to one of its atoms is too low, by up to about half where that atom is much the lighter. The layer is held still too, so the stretch of a heavy atom's bond to one of its light atoms can be several times too low. The layer's copies are spectators, and whatever the equation names is added to them. Every structure has that same count, which stay whole on the slab but are arranged anew, and its energy is taken against the layer alone, as its own search arranged it, which needn't be the lowest way. What is added can squeeze the spectators into the rest of a small cell, which can cost more than on a wide face at this coverage. Only a metal atom that is added, bare or in a complex, may bond to spectators, and not if one of its ligands is their like. Any other bond to one counts as another species, and so as another step. Whether such a layer would form, or last at a process's temperature, isn't tested here.", "the_layer_alone_in_rev-vdW-DF2": {"copies_by_their_bonds": {"C to 1 Rh (×5)": 3}}, "known_errors": ["Against 9 binding energies of H, O and small molecules on Ru, Rh and Ir, derived from measurements, the mean absolute error was 0.33 eV (29% of the mean size) in rev-vdW-DF2, 0.49 (43%) in r²SCAN+rVV10, 0.33 (29%) in optB88-vdW and 0.29 (25%) in RPBE. In rev-vdW-DF2, all of them were too strong. RPBE's error is mostly that of NH₃ and two alkanes, which it binds too weakly or not at all. In rev-vdW-DF2, 7 differences between them of over 0.2 eV (0.61 on average) were 25% off, and 100% had the right sign. So rev-vdW-DF2 missed our pass mark (0.2 eV and 25%, with differences under 50% off and 85% right in sign). Trends between faces are barely tested. No measured case had a halogen, a precursor or a large ligand, or was on Mo or a compound.", "In all 26 whole reactions that were checked against tabulated enthalpies (of metal halides, carbonyls and RuO₄), all four methods put the way from the gaseous precursor to the film too far uphill, by a mean 1.6 to 1.9 eV a molecule (47% to 57% of the mean size). Their spread doesn't show this error, and how it's shared among the steps is unknown.", "That check is of clean faces. Among spectators only two values were checked, water's binding among O on Ru and CO's barrier to burning among O on Rh (with 0.44 of a layer, against the measured 0.5), and the mean absolute error was 0.18 eV (20% of the mean size) in rev-vdW-DF2, 0.33 (37%) in r²SCAN+rVV10, 0.18 (21%) in optB88-vdW and 0.27 (30%) in RPBE. These are too few for a pass.", "A lower arrangement may exist. A fragment that is no step's reactant has seldom had such a start.", "Of 161 random states and tops on covered faces, a search twice as long from another seed found one lower by over 0.1 eV for 29 (18%), by 1.12 eV at most, and only a higher one for 25. It found one for 1 of the 2 that had none.", "In 14 random cases with no spin in the narrower cells, VASP's r²SCAN+rVV10 gave the saddles' heights over their two ends within 0.008 eV of this program's on average (1.0% of their mean size), and 0.04 eV at worst."], "search": "The learned potential PET-MAD relaxed 56 starts, and then 32 changes to the lowest. The starts brought the free molecule down onto the layer or into a hole in it, or took its poses from the clean face, so a lower form may lie behind a barrier. One more had DFT's state on the clean face, held while the spectators settled. Some were set aside, as it broke up (4 starts). Another learned potential relaxed the lowest again. DFT relaxed 5 of the proposed structures.", "reaction": "Rh(CH2CHCHCH2)Cp(g) → Rh(CH2CHCHCH2)(Cp)*", "its_energy_eV": {"covered": {"rev-vdW-DF2": -1.65, "r²SCAN+rVV10": -2.05, "optB88-vdW": -1.65, "RPBE": 1.4, "range": "3.45 eV, 204% of their mean size (0.40 eV without RPBE)", "signs": "differ, but only by RPBE's"}, "clean": {"rev-vdW-DF2": -2.83, "r²SCAN+rVV10": -3.29, "optB88-vdW": -2.8, "RPBE": -0.57}}, "rise_from_the_clean_face_eV": {"rev-vdW-DF2": 1.18, "r²SCAN+rVV10": 1.24, "optB88-vdW": 1.15, "RPBE": 1.97, "range": "0.82 eV, 59% of their mean size (0.09 eV without RPBE)", "signs": "agree"}, "entrance": "PET-MAD pressed the molecule through the layer onto the slab and lifted it off in several ways, and DFT relaxed only the highest point of the lowest one or two, with the height of its centre held and springs that keep its bonds from stretching far, which can raise it. A point whose layer then moved by over 0.8 Å is passed over, so the easiest way in may be lower. It lay 4.7 Å from the slab, and at -0.33 eV against the free molecule in rev-vdW-DF2. So no clear barrier over the gas was seen, but the potential may hide one further in.", "in_rev-vdW-DF2": {"bonded": "Rh to 4 Rh; C to 1 Rh (×4)", "bonded_on_the_clean_face": "Rh to 3 Rh; C to 1 Rh (×5)", "bonds_to_the_slab_Å": {"Rh1–Rh(s)": [2.52, 2.55, 2.95, 3.04], "C12–Rh(s)": [2.17], "C16–Rh(s)": [2.12], "C18–Rh(s)": [2.11], "C20–Rh(s)": [2.2]}, "own_bonds_Å": {"Rh1–C2": 2.23, "Rh1–C5": 2.16, "C2–C5": 1.42, "Rh1–C7": 2.17, "C5–C7": 1.44, "Rh1–C9": 2.24, "C7–C9": 1.41, "Rh1–C14": 2.14, "C12–C14": 1.5, "C14–C16": 1.49, "C16–C18": 1.48, "C12–C20": 1.44, "C18–C20": 1.48}, "bader_charge_e": -0.15, "bader_charges_e": {"Rh1": 0.32, "C2": -0.1, "C5": -0.08, "C7": -0.07, "C9": -0.09, "C12": -0.07, "C14": -0.06, "C16": -0.08, "C18": -0.09, "C20": -0.11}, "work_function_eV": {"the_layer_alone": 4.02, "with_it": 3.82}, "wavenumbers_cm-1": "56 83 104 112 128 166 170 235 240 268 277 311 329 383 399 407 450 565 585 601 698 720 732 748 765 791 831 850 861 877 893 900 914 918 956 964 1000 1038 1042 1050 1051 1177 1202 1221 1228 1247 1313 1317 1372 1415 1469 1478 2909 3002 3016 3030 3034 3047 3075 3085 3108 3114 3129", "to_the_nearest_spectators_Å": ["H19–H(l) 1.87", "H6–H(l) 1.97", "H21–H(l) 2.07"], "structure_Å": "Rh1 0.00 0.00 1.91; C2 1.36 -0.36 3.64; H3 2.29 -0.91 3.48; H4 0.73 -0.76 4.43; C5 1.30 1.01 3.29; H6 2.17 1.54 2.88; C7 0.04 1.70 3.27; H8 0.01 2.69 2.81; C9 -1.15 1.00 3.55; H10 -2.10 1.48 3.30; H11 -1.20 0.25 4.34; C12 -0.54 -3.14 2.15; H13 0.39 -3.54 2.55; C14 -0.99 -1.78 2.57; H15 -0.89 -1.66 3.67; C16 -2.39 -1.68 2.09; H17 -3.05 -0.95 2.57; C18 -2.90 -3.05 1.89; H19 -3.81 -3.31 2.44; C20 -1.72 -3.94 1.93; H21 -1.79 -5.01 2.16; Rh(s) 0.68 -1.22 -0.18; Rh(s) -0.73 1.21 -0.21; Rh(s) 1.95 1.11 -0.15; Rh(s) -2.04 -1.10 0.08; Rh(s) -0.69 -3.52 0.02; Rh(s) -3.38 -3.46 -0.12; H(l) -3.95 -5.17 2.46; H(l) 3.60 0.26 2.43; H(l) 0.12 -5.73 2.45"}, "doubts": ["Some of these results are doubtful; see the notes after them."], "notes_on_the_results": {"doubts": ["Rh(CH2CHCHCH2)(Cp)* has a ring that lies on the surface, and holds its Rh by only one carbon, so it's well on the way to splitting.", "In rev-vdW-DF2 1 of 5 starts of Rh(CH2CHCHCH2)(Cp)* didn't stay as they were. The lowest of those became Rh(CH2CHCHCH2)* + (Cp)*, 0.58 eV below the given state, which may be short-lived.", "Rh(CH2CHCHCH2)(Cp)* on the clean face has a ring that lies on the slab, and holds its Rh by only one carbon, so it's well on the way to splitting.", "In rev-vdW-DF2 2 of 5 starts of Rh(CH2CHCHCH2)(Cp)* on the clean face didn't stay as they were. The lowest of those became Rh(CH2CHCHCH2)* + (Cp)*, 0.44 eV below the given state, which may be short-lived."]}, "run_times": ["a search for a fragment's layers with the learned potential PET-MAD (160 atoms): 1,438 s on 16 vCPUs (AMD EPYC).", "anneals by molecular dynamics, and relaxations with a learned potential, and not DFT (130 atoms): 100 s on one shared H100.", "relaxations with a learned potential, and not DFT, 2 runs (130 to 151 atoms): 1 to 2 s each on one shared H100.", "rev-vdW-DF2 relaxation of a slab in our DFT code, 9 runs (130 to 151 atoms): 118 to 1,607 s each on 16 vCPUs (AMD EPYC, Intel Xeon).", "rev-vdW-DF2 single point on a slab in our DFT code, with a search for lower electronic states, 5 runs (130 to 151 atoms): 111 to 1,906 s each on 16 vCPUs (AMD EPYC, Intel Xeon).", "a search for a fragment's poses with the learned potential PET-MAD (121 atoms): 1,165 s on 16 vCPUs (AMD EPYC).", "a search for a fragment's poses among spectators with the learned potential PET-MAD (151 atoms): 1,958 s on 16 vCPUs (AMD EPYC).", "a search for spectators' places around a held fragment with the learned potential PET-MAD (151 atoms): 210 s on 16 vCPUs (AMD EPYC).", "r²SCAN+rVV10 single point on a slab in our DFT code, with a search for lower electronic states, 4 runs (130 to 151 atoms): 501 to 1,540 s each on 16 vCPUs (AMD EPYC, Intel Xeon).", "optB88-vdW single point on a slab in our DFT code, with a search for lower electronic states, 4 runs (130 to 151 atoms): 134 to 541 s each on 16 vCPUs (AMD EPYC, Intel Xeon).", "RPBE single point on a slab in our DFT code, with a search for lower electronic states, 4 runs (130 to 151 atoms): 123 to 300 s each on 16 vCPUs (AMD EPYC, Intel Xeon).", "rev-vdW-DF2 force constants of an adsorbate by finite differences in our DFT code, 4 runs (151 atoms): 1,670 to 3,641 s each on 16 vCPUs (AMD EPYC, Intel Xeon).", "rev-vdW-DF2 relaxation with a molecule's height held in our DFT code, with the learned potential PET-MAD choosing the steps, 2 runs (151 atoms): 511 to 697 s each on 16 vCPUs (AMD EPYC, Intel Xeon).", "a run of our DFT code that needed more memory, 2 runs (130 to 151 atoms): 393 to 747 s each on 16 vCPUs (AMD EPYC, Intel Xeon).", "rev-vdW-DF2 single point on a slab in our DFT code, with a search for lower electronic states, 2 runs (130 to 151 atoms): 608 to 634 s each on 32 vCPUs (AMD EPYC, Intel Xeon)."]}